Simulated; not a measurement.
{"formula": "Sr5GaGe2", "space_group": "I4/mcm", "property": "relaxed structure and formation energy", "method": {"name": "r²SCAN", "program": "dft", "known_error": "On alloys and other crystals with few anions or none in our tests, it missed measured formation enthalpies by 0.05 eV per atom and volumes by 1.5% on average. Its competing phases and elements may have used any of our builds. Put on one zero, their energies agreed within 0.13 meV per atom in nine of ten, but about one magnetic run in fifty ended in another state."}, "notes": ["A learned potential took the relaxation's first steps, and DFT finished it. No distortion of lower symmetry was looked for, except any that an order of spins or orbitals brings, so the crystal may be unstable against one.", "The hull is built from a list of measured and predicted phases of these elements, in the same method. Most of those were relaxed by a learned potential and then loosely by DFT, which in a few left the potential's cell as it was.", "The states at the Fermi level are averaged over about 0.1 eV.", "A label such as Sr1 counts that element's sites, in the structure's order.", "The formation energy is relative to fcc Sr (ferromagnetic in r²SCAN, unlike the real metal; the moments lower that metal by about 8 meV per Sr atom), α-Ga and diamond Ge.", "Our list of phases has no other structure of this formula, so none was compared."], "caution": "Some of these results are doubtful; see the notes after them.", "structure": {"cell": {"a": 8.214, "c": 16.16}, "sites": [["Sr", "4c", 0, 0, 0], ["Sr", "16l", 0.1765, 0.6765, 0.1374], ["Ga", "4a", 0, 0, 0.25], ["Ge", "8h", 0.3879, 0.8879, 0]], "relaxed_in": "r²SCAN", "before_relaxation": {"source": "a calculated one from the Alexandria database", "space_group": "I4/mcm", "cell": {"a": 8.248, "c": 16.158}, "sites": [["Sr", "4c", 0, 0, 0], ["Sr", "16l", 0.1767, 0.6767, 0.1398], ["Ga", "4a", 0, 0, 0.25], ["Ge", "8h", 0.3878, 0.8878, 0]]}}, "values": {"formation_energy_eV_per_atom": -0.556, "energy_above_hull_meV_per_atom": 56, "cohesive_energy_eV_per_atom": 3.0, "band_gap_eV": 0.0, "states_at_fermi_level_per_eV_per_atom": 0.35, "unenhanced_sommerfeld_coefficient_mJ_per_K2_per_mol_of_atoms": 0.83, "density_g_per_cm3": 3.98, "volume_Å3_per_atom": 34.07, "magnetic_order": "antiferromagnetic", "kind_of_order_is_decided_in_this_method": true, "net_moment_μB_per_formula_unit": 0.0, "dimensions_of_bonding": 3, "is_polar": false, "nearest_neighbours_Å": {"Ge–Ge": 2.61, "Sr–Ge": 3.29, "Sr–Ga": 3.53}, "neighbours": {"Sr1": "4 Ge at 3.32 Å, 8 Sr at 3.75 Å and 2 Ga at 4.04 Å", "Sr2": "3 Ge (2 at 3.29 and 1 at 3.31 Å), 2 Ga at 3.53 Å and 4 Sr (2 at 3.75, 1 at 4.02 and 1 at 4.10 Å)", "Ga": "10 Sr (8 at 3.53 and 2 at 4.04 Å)", "Ge": "1 Ge at 2.61 Å and 8 Sr (4 at 3.29, 2 at 3.31 and 2 at 3.32 Å)"}, "lowest_mixture_of_other_formulas": [{"formula": "Sr2Ge", "space_group": "Pnma", "share_of_atoms": 0.75, "formation_energy_eV_per_atom": -0.649, "structure_is_from": "the Materials Project"}, {"formula": "Sr8Ga7", "space_group": "P2_13", "share_of_atoms": 0.208, "formation_energy_eV_per_atom": -0.481, "structure_is_from": "the Materials Project"}, {"formula": "SrGa2", "space_group": "P6/mmm", "share_of_atoms": 0.042, "formation_energy_eV_per_atom": -0.602, "structure_is_from": "the Materials Project"}], "energy_above_that_mixture_meV_per_atom": 56}, "notes_on_the_results": {"notes": ["DFT often gives a metal weak moments that the real one lacks, so this one's may not be real."]}, "run_times": {"relaxation_and_ground_state": ["The learned potential PET-MAD, first guess at the structure, which DFT may not use (16 atoms): 10 s on 4 vCPUs (Intel Xeon).", "r²SCAN single point, 2 runs (16 atoms): 16 s (16 k-points, spin-polarised) and 16 s (5×5×5 k-mesh, light settings) on 4 vCPUs (AMD EPYC).", "r²SCAN single point, 10 runs (spin-polarised): from 12 s (16 atoms, 5×5×5 k-mesh, light settings) to 88 s (32 atoms, 64 k-points, light settings) on 16 vCPUs (AMD EPYC), summing to 6.1 min.", "r²SCAN relaxation (16 atoms, 75 k-points, spin-polarised, 4 steps): 18 s on 16 vCPUs (AMD EPYC).", "r²SCAN single point (16 atoms, 5×5×5 k-mesh, spin-polarised, light settings): 82 s on 16 vCPUs (AMD EPYC).", "r²SCAN single point with band energies (32 atoms, 100 k-points, bands at 43 k-points, spin-polarised): 95 s on 16 vCPUs (AMD EPYC).", "Together these used 2.5 vCPU-hours."]}}